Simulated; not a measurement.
{"formula": "GeTe", "space_group": "R-3m", "property": "relaxed structure and formation energy", "method": {"name": "r²SCAN+rVV10", "program": "dft", "known_error": "On layered crystals in our tests, it missed measured formation enthalpies by 0.08 eV per atom and volumes by 1.9% on average. Its competing phases and elements may have used any of our builds. Put on one zero, their energies agreed within 0.13 meV per atom in nine of ten, but about one magnetic run in fifty ended in another state."}, "notes": ["A learned potential took the relaxation's first steps, and DFT finished it. No distortion of lower symmetry was looked for, except any that an order of spins or orbitals brings, so the crystal may be unstable against one.", "The values with spin–orbit coupling rest on a further run, with no atom moved. All the others leave it out.", "The hull is built from a list of measured and predicted phases of these elements, in the same method. Most of those were relaxed by a learned potential and then loosely by DFT, which in a few left the potential's cell as it was.", "The states at the Fermi level are averaged over about 0.1 eV.", "The formation energy is relative to diamond Ge and trigonal Te."], "values": {"formation_energy_eV_per_atom": -0.069, "energy_above_hull_meV_per_atom": 0, "cohesive_energy_eV_per_atom": 3.35, "band_gap_eV": 0.0, "states_at_fermi_level_per_eV_per_atom": 0.06, "unenhanced_sommerfeld_coefficient_mJ_per_K2_per_mol_of_atoms": 0.13, "density_g_per_cm3": 5.84, "volume_Å3_per_atom": 28.46, "magnetic_order": "none", "formation_energy_with_spin_orbit_eV_per_atom": -0.064, "band_gap_with_spin_orbit_eV": 0.0, "states_at_fermi_level_with_spin_orbit_per_eV_per_atom": 0.06, "dimensions_of_bonding": 2, "is_polar": false, "nearest_neighbours_Å": {"Ge–Te": 2.75}, "neighbours": {"Ge": "3 Te at 2.75 Å and 3 Ge at 2.95 Å", "Te": "3 Ge at 2.75 Å"}, "lowest_mixture_of_other_formulas": [{"formula": "Ge2Te3", "space_group": "P-31m", "share_of_atoms": 0.833, "formation_energy_eV_per_atom": -0.035, "structure_is_from": "Alexandria"}, {"formula": "Ge", "share_of_atoms": 0.167}], "energy_above_that_mixture_meV_per_atom": -39}, "measured": ["Measured on GeTe (R3m): Sommerfeld coefficient 0.66 mJ/(K²·mol of atoms) (low-temperature calorimetry).", "Measured on GeTe (distorted rock salt, R3m): band gap 0.6 eV.", "Measured on GeTe (R3m): cohesive energy 589 kJ/mol (heats of formation).", "Measured on GeTe (R3m): cohesive energy 589 kJ/mol, or 3.05 eV per atom (heats of formation).", "Measured on GeTe (rhombohedral, low-temperature, R3m): density 6.2 g/cm³ (experimental density).", "Measured on GeTe (rhombohedral, R3m): density 6.19 g/cm³.", "Measured on GeTe (R3m): density 6.2 g/cm³ (approximate).", "Measured on GeTe (R3m): formation enthalpy -49.5 kJ/mol (powder, 298 K).", "Measured on GeTe (R3m): formation enthalpy -32.64 kJ/mol, or -0.16912 eV/atom (298 K).", "Measured on GeTe (R3m): formation enthalpy -7.8 kcal/mol (298 K).", "Measured on GeTe (Fm-3m): volume 27.16 Å³/atom (diffraction).", "Measured on GeTe (Fm-3m): volume 26.81 Å³/atom (diffraction).", "Measured on GeTe (Fm-3m): volume 27.27 Å³/atom (diffraction)."], "structure": {"cell": {"a": 4.002, "c": 24.623}, "sites": [["Ge", "6c", 0, 0, 0.204], ["Te", "6c", 0, 0, 0.4024]], "relaxed_in": "r²SCAN+rVV10", "before_relaxation": {"source": "a calculated one from the Alexandria database", "space_group": "R-3m", "cell": {"a": 4.054, "c": 25.979}, "sites": [["Ge", "6c", 0, 0, 0.2031], ["Te", "6c", 0, 0, 0.4059]]}}, "notes_on_the_results": {"notes": ["Through its 3 Te, Ge shares corners with 6 Ge (Ge–Te–Ge 94°).", "The strongest bonds, judged by their lengths, form layers, and the shortest contact between those is Ge–Ge at 2.95 Å.", "Another structure of this formula, one from the Materials Project in space group R3m, lies 25 meV per atom above the crystal.", "No moments survive from a start with parallel spins.", "It has no gap, as the valence and conduction bands overlap, by at least 0.29 eV.", "With spin–orbit coupling it has no gap, as the valence and conduction bands overlap by at least 0.32 eV. Without it there is none, as they overlap by at least 0.29 eV. The two overlaps come from different k-points, so a change in them needn't all be the coupling's."]}, "run_times": {"relaxation_and_ground_state": ["The learned potential PET-MAD, first guess at the structure, which DFT may not use (4 atoms): 9 s on 4 vCPUs (Intel Xeon).", "r²SCAN+rVV10 single point, 3 runs (4 atoms): from 6 s (100 k-points, spin-polarised) to 10 s (338 k-points, spin-polarised, light settings) on 4 vCPUs (AMD EPYC), summing to 23 s.", "r²SCAN+rVV10 relaxation (4 atoms, 392 k-points, 7 steps): 14 s on 4 vCPUs (AMD EPYC).", "r²SCAN+rVV10 relaxation (4 atoms, 2,646 k-points, 5 steps): 17 s on 16 vCPUs (AMD EPYC).", "r²SCAN+rVV10 single point with band energies, 3 runs (4 atoms, 400 k-points): from 8 s (bands at 14 k-points) to 15 s (bands at 213 k-points) on 4 vCPUs (AMD EPYC), summing to 31 s.", "r²SCAN+rVV10 single point with band energies (4 atoms, 400 k-points, bands at 611 k-points): 8 s on 16 vCPUs (AMD EPYC).", "r²SCAN+rVV10 single point with density of states (4 atoms, 1,372 k-points): 16 s on 4 vCPUs (AMD EPYC).", "r²SCAN+rVV10+SOC single point with density of states (4 atoms, 1,372 k-points): 14 s on 16 vCPUs (AMD EPYC).", "r²SCAN+rVV10+SOC single point with band energies (4 atoms, 1,372 k-points, bands at 11 k-points): 11 s on 16 vCPUs (AMD EPYC).", "Together these used 20 vCPU-minutes."]}}